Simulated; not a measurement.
{"formula": "Ti3Pt", "space_group": "Pm-3n", "property": "relaxed structure and formation energy", "method": {"name": "r²SCAN", "program": "dft", "known_error": "On alloys and other crystals with few anions or none in our tests, it missed measured formation enthalpies by 0.05 eV per atom and volumes by 1.5% on average."}, "notes": ["A learned potential took the relaxation's first steps, and DFT finished it. No distortion of lower symmetry was looked for, except any that an order of spins or orbitals brings, so the crystal may be unstable against one.", "The values with spin–orbit coupling rest on a further run, with no atom moved and the spins started along c. All the others leave it out.", "The hull is built from a list of measured and predicted phases of these elements, in the same method. Most of those were relaxed by a learned potential and then loosely by DFT, which in a few left the potential's cell as it was.", "In our tests the cohesive energies of 22 transition metals missed by 0.4 eV per atom on average, and a compound carries its elements' errors in proportion.", "The states at the Fermi level are averaged over about 0.1 eV.", "The formation energy is relative to ω-Ti (lower in r²SCAN than its usual form) and fcc Pt.", "Our list of phases has no other structure of this formula, so none was compared."], "caution": "Some of these results are doubtful; see the notes after them.", "structure": {"cell": {"a": 5.034}, "sites": [["Ti", "6c", 0.25, 0, 0.5], ["Pt", "2a", 0, 0, 0]], "relaxed_in": "r²SCAN", "before_relaxation": {"source": "a measured one from the Crystallography Open Database", "space_group": "Pm-3n", "cell": {"a": 5.03}, "sites": [["Ti", "6c", 0.25, 0, 0.5], ["Pt", "2a", 0, 0, 0]]}}, "values": {"formation_energy_eV_per_atom": -0.694, "energy_above_hull_meV_per_atom": 0, "cohesive_energy_eV_per_atom": 5.63, "band_gap_eV": 0.0, "states_at_fermi_level_per_eV_per_atom": 0.71, "unenhanced_sommerfeld_coefficient_mJ_per_K2_per_mol_of_atoms": 1.68, "density_g_per_cm3": 8.82, "volume_Å3_per_atom": 15.95, "magnetic_order": "ferrimagnetic", "kind_of_order_is_decided_in_this_method": false, "net_moment_μB_per_formula_unit": 0.48, "formation_energy_with_spin_orbit_eV_per_atom": -0.702, "band_gap_with_spin_orbit_eV": 0.0, "states_at_fermi_level_with_spin_orbit_per_eV_per_atom": 0.72, "dimensions_of_bonding": 3, "is_polar": false, "nearest_neighbours_Å": {"Ti–Ti": 2.52, "Ti–Pt": 2.81}, "neighbours": {"Ti": "10 Ti (2 at 2.52 and 8 at 3.08 Å) and 4 Pt at 2.81 Å", "Pt": "12 Ti at 2.81 Å [icosahedron]"}, "lowest_mixture_of_other_formulas": [{"formula": "Ti5Pt3", "space_group": "P-4m2", "share_of_atoms": 0.667, "formation_energy_eV_per_atom": -0.866, "structure_is_by_analogy": true}, {"formula": "Ti", "share_of_atoms": 0.333}], "energy_above_that_mixture_meV_per_atom": -117}, "measured": ["Measured at an unlisted temperature: a = 5.030 Å (Junod et al., Journal of Physics and Chemistry of Solids 37, 27, 1976; COD 1523943). The relaxed volume is 0.2% larger.", "The measured superconducting critical temperature is 0.58 K (quoted by Alekseevskiĭ, Soviet Physics Uspekhi, 1968).", "Measured: band gap 0 eV (A15, a metal, no gap).", "Measured: volume 15.91 Å³/atom (diffraction)."], "notes_on_the_results": {"notes": ["The relaxed crystal is itself among the listed phases, one from the Materials Project, and the Materials Project or the COD lists a sample in its space group.", "The magnetic order is undecided, since the lowest states are too close to rank with confidence. DFT often gives a metal weak moments that the real one lacks, so this one's may not be real."]}, "run_times": {"relaxation_and_ground_state": ["r²SCAN single point, 11 runs (8 atoms): from 4 s (500 k-points, light settings) to 4.0 min (500 k-points, spin-polarised, light settings) on 4 vCPUs (AMD EPYC), summing to 15 min.", "r²SCAN single point, 5 runs (spin-polarised): from 11 s (16 atoms, 6×6×6 k-mesh, light settings) to 29 s (8 atoms, 686 k-points) on 16 vCPUs (AMD EPYC), summing to 85 s.", "r²SCAN relaxation, 4 runs (spin-polarised): from 12 s (8 atoms, 500 k-points, 4 steps) to 2.4 min (8 atoms, 500 k-points, 5 steps) on 16 vCPUs (AMD EPYC), summing to 5.1 min.", "r²SCAN single point with band energies (8 atoms, 686 k-points, bands at 168 k-points, spin-polarised): 23 s on 16 vCPUs (AMD EPYC).", "r²SCAN single point with density of states (8 atoms, 128 k-points, 1,024-point k-mesh for the density of states, spin-polarised): 20 s on 4 vCPUs (AMD EPYC).", "r²SCAN+SOC single point with density of states (8 atoms, 128 k-points, 1,024-point k-mesh for the density of states): 47 s on 16 vCPUs (AMD EPYC).", "Together these used 3.1 vCPU-hours."]}}